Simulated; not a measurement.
{"formula": "Sr2Pb2YCu3O8", "space_group": "Pmna", "property": "electronic permittivity and Born charges", "method": {"name": "HSE06 perturbation theory, with the ions held, on the structure from r²SCAN, in its magnetic order", "program": "dft", "known_error": "In our tests of HSE06 on 15 magnetic insulators, beside four in which it gave no value or didn't finish, the electronic permittivity was typically 6% from the measured one, and no crystal's mean error was much over 10%, except in two compounds of Eu, whose values were 20 and 51% too high."}, "notes": ["The indices and the reflectance, at normal incidence, hold well below the gap and above the vibrations, and the polarisability is by Clausius and Mossotti's relation. A single permittivity is a mean over directions, and the single index and the reflectance follow from the mean electronic permittivity. The principal indices are listed lowest first, and the birefringence is their spread.", "Tensors have x along a and y in the plane of a and b, and a Born tensor is that of the atom at its site's listed position, with a row for each direction of the field. An element's sites are numbered in the structure's order.", "The values leave out spin–orbit coupling.", "The remaining notes are on the crystal's structure and ground state.", "r²SCAN binds monovalent Cu in oxides too weakly against divalent Cu and the metal, by about 0.1 eV for each Cu atom in our test against measurement. So it makes Cu₂O unstable against CuO and Cu, though the real one is stable.", "r²SCAN can choose the wrong magnetic order, or give one to a crystal that really has none."], "caution": "Some of these results are doubtful; see the notes after them.", "structure": {"cell": {"a": 5.359, "b": 15.749, "c": 5.429}, "sites": [["Sr", "4h", 0, 0.22, 0.0005], ["Pb", "4h", 0, 0.3874, 0.4915], ["Y", "2a", 0, 0, 0], ["Cu", "2d", 0, 0.5, 0], ["Cu", "4h", 0, 0.1035, 0.5003], ["O", "4g", 0.25, 0.0929, 0.25], ["O", "4g", 0.25, 0.9087, 0.25], ["O", "4h", 0, 0.2502, 0.508], ["O", "4h", 0, 0.3847, 0.065]], "relaxed_in": "r²SCAN", "starting_structure": "a calculated one from the Materials Project"}, "values": {"electronic_permittivity": 5.39, "refractive_index": 2.32, "principal_refractive_indices": [2.263, 2.337, 2.361], "birefringence": 0.099, "reflectance_below_the_gap": 0.158, "electronic_polarisability_Å3_per_formula_unit": 32.5, "electronic_permittivity_tensor": [[5.58, 0, 0], [0, 5.12, 0], [0, 0, 5.46]], "born_charges_e": [{"site": "Sr", "mean": 2.62, "tensor": [[2.45, 0, 0], [0, 2.95, 0.03], [0, 0.1, 2.45]]}, {"site": "Pb", "mean": 2.81, "tensor": [[3.06, 0, 0], [0, 2.35, -0.02], [0, -0.06, 3.02]]}, {"site": "Y", "mean": 4.14, "tensor": [[3.78, 0, 0], [0, 4.82, -0.02], [0, -0.01, 3.82]]}, {"site": "Cu1", "mean": 0.29, "tensor": [[-0.11, 0, 0], [0, 0.8, -0.03], [0, -0.35, 0.18]]}, {"site": "Cu2", "mean": 2.07, "tensor": [[2.28, 0, 0], [0, 1.56, 0], [0, -0.04, 2.37]]}, {"site": "O1", "mean": -2.39, "tensor": [[-2.43, 0, 0.35], [0, -2.29, 0], [0.34, 0, -2.47]]}, {"site": "O2", "mean": -2.41, "tensor": [[-2.43, 0, 0.34], [0, -2.29, 0], [0.34, 0, -2.51]]}, {"site": "O3", "mean": -2.4, "tensor": [[-1.72, 0, 0], [0, -3.75, 0.01], [0, 0.17, -1.72]]}, {"site": "O4", "mean": -2.51, "tensor": [[-3.05, 0, 0], [0, -1.35, 0.01], [0, 0.11, -3.14]]}]}, "ground_state": {"method": "r²SCAN", "program": "dft", "energy_above_hull_meV_per_atom": 9, "magnetic_order": "antiferromagnetic"}, "notes_on_the_results": {"notes": ["Where the gap without exact exchange is narrow or closed, as it is here, HSE06's electronic permittivity can be far off. In our test on PbS, as HSE06 relaxed it, it was 24% too low.", "The structure's stability wasn't tested in HSE06. In r²SCAN a vibration at Γ is imaginary, at 109i cm⁻¹.", "The remaining notes are on the crystal's structure and ground state.", "The ground state's band edges weren't searched for again with spin–orbit coupling, so its gap with that may be too wide.", "Without a U, the gap in r²SCAN of a compound with moments on an open d shell can be several times too narrow."]}, "run_times": {"this_property": ["HSE06 single point (32 atoms, 18 k-points, spin-polarised): 4.0 min on 16 vCPUs (Intel Xeon).", "HSE06 DFPT permittivity and Born charges with their ground state (32 atoms, 18 k-points, further k-points of its own for the field's response, spin-polarised): 57 min on 32 vCPUs (Intel Xeon).", "Together these used 31 vCPU-hours."]}}